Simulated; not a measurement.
{"formula": "CuAgAuZn2", "space_group": "Cmcm", "property": "optical response and colour of a metal", "method": {"name": "r²SCAN", "program": "dft", "known_error": "In our tests on 21 metals, its reflectance near 633 nm missed the measured one by 4 percentage points in the median, but by 19 to 28 in copper, TiN and AuAl₂, and in an earlier test by 38 in VN."}, "notes": ["The spectrum is that of independent particles, without local fields or spin–orbit coupling. The free electrons' damping isn't calculated, but taken as 0.1 eV. The transitions between bands are smeared by 0.1 eV, and their lifetimes, which would smooth peaks and dips, are left out.", "A reflectance is a flat surface's at normal incidence, and the colour is that of its mirror reflection in daylight. They and ε are means over polarisations. The film is free-standing and has that mean ε, and the sunlight is AM1.5G. The sphere is far smaller than the wavelength, and a value for a range is a mean over photon energy.", "r²SCAN puts the filled d bands of Cu, Ag and Au too high, so any transitions from them begin too low, in a true metal by some tenths of an eV.", "The lowest plasmon is taken as the first energy at which ε₁ rises through zero with an ε₂ under 2, or under 5 if that zero is sharp."], "values": {"unscreened_plasma_energy_of_free_electrons_eV": 7.65, "least_unscreened_plasma_energy_over_polarisations_eV": 6.91, "polarisation_of_plasmon_and_onset": "along c", "lowest_plasmon_eV": null, "interband_onset_eV": null, "reflectance_percent": {"450 nm": 60, "550 nm": 67, "633 nm": 81, "650 nm": 83}, "permittivity_at_633_nm": {"ε1": -15, "ε2": 7.4}, "interband_ε2": {"0.5 eV": 115, "0.75 eV": 50, "1 eV": 33, "1.25 eV": 14, "1.5 eV": 8.2, "2 eV": 6.7, "3 eV": 8.3, "5 eV": 4.4}, "plasmonic_quality_−ε1/ε2_at_633_nm": 2.1, "colour_CIELAB": {"L*": 87, "a*": 6, "b*": 7, "C*": 9}, "sunlight_absorbed_by_an_opaque_piece_percent": 19, "daylight_through_a_10_nm_film_percent": 37, "width_of_hyperbolic_range_eV": 0.0, "absorption_of_a_small_sphere_in_water_um2_per_um3": {"400 to 700 nm": 21, "700 to 1350 nm": 1.3}, "mean_interband_ε2_from_800_to_2500_nm": 36}, "structure": {"cell": {"a": 3.955, "b": 19.742, "c": 3.782}, "sites": [["Cu", "4c", 0, 0.1534, 0.25], ["Ag", "4c", 0, 0.9481, 0.25], ["Au", "4c", 0, 0.3431, 0.25], ["Zn", "4c", 0, 0.555, 0.25], ["Zn", "4c", 0, 0.7524, 0.25]], "relaxed_in": "r²SCAN", "starting_structure": "a calculated one from the Alexandria database"}, "ground_state": {"method": "r²SCAN", "program": "dft", "energy_above_hull_meV_per_atom": 36, "magnetic_order": "none"}, "notes_on_the_results": {"notes": ["The free electrons' plasma energy is 7.65 eV (7.9 along a, 6.9 along b and 8.1 along c). The plasmon is given for light polarised along c, where the crystal conducts best. That polarisation's ε₁ first rises through zero at 8.29 eV, but with an ε₂ of 2.5 that is too damped to count as a plasmon. With such a loss a zero counts only if its width is under a fifth of its energy, and this one's width is more than that energy. That polarisation has no plasmon up to 21 eV.", "Up to 8 eV, the mean ε₂ of the transitions between bands has a local peak of 9.7 at 2.5 eV. For light polarised along c, the ε₂ of the transitions between bands is already over 1 at 0.3 eV, the lowest energy that is looked at, so no onset is given.", "The absorption of a small sphere of it in water has no strong, clear peak between 0.5 and 5 eV, but rises to 106 μm² per μm³ by 5 eV. The sphere's plasmon needs ε₁ near −3.5 and a small ε₂."]}, "run_times": {"this_property": ["r²SCAN single point with independent-particle optics (10 atoms, 480 k-points, 130 bands, k·p interpolation between the k-points): 74 s on 4 vCPUs (AMD EPYC)."]}}